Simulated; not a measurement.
{"formula": "KLiZrSe3", "space_group": "P2_1/m", "property": "spin–orbit splittings at the band edges", "method": {"name": "r²SCAN with spin–orbit coupling", "program": "dft", "known_error": "In our tests on 11 semiconductors with no atom heavier than tellurium, r²SCAN's split-off energies were typically 5% under the measured ones (in Carrier and Wei, arXiv:cond-mat/0403409), while its gaps are usually too narrow, and its spin splittings have had only one test against measurement (Sakano et al., arXiv:1205.3005)."}, "notes": ["The bands, and so the gap, were made self-consistent with spin–orbit coupling, with no atom moved.", "The crystal has an inversion, which with time reversal keeps every level twofold, so no band's spins are split.", "Coordinates of k are in the reciprocal axes of the conventional cell.", "The remaining notes are on the crystal's structure and ground state.", "The gap in r²SCAN+rVV10 is typically 20 to 30% too narrow, by our tests."], "structure": {"cell": {"a": 8.711, "b": 3.969, "c": 9.328, "beta": 107.99}, "sites": [["K", "2e", 0.2138, 0.25, 0.256], ["Li", "2e", 0.0776, 0.25, 0.5995], ["Zr", "2e", 0.6791, 0.25, 0.1581], ["Se", "2e", 0.1236, 0.25, 0.8751], ["Se", "2e", 0.5392, 0.25, 0.8467], ["Se", "2e", 0.7763, 0.25, 0.4512]], "relaxed_in": "r²SCAN+rVV10", "starting_structure": "a calculated one from the Alexandria database"}, "values": {"r²SCAN_gap_without_the_coupling_eV": 1.32, "r²SCAN_gap_with_the_coupling_eV": 1.22, "valence_top_at": "Γ", "conduction_bottom_at": "zone-boundary point k = (0, 0, 0.5)", "valence_spin_splitting_meV": 0, "valence_spin_splitting_coefficient_α_eV_Å": 0, "conduction_spin_splitting_meV": 0, "conduction_spin_splitting_coefficient_α_eV_Å": 0}, "ground_state": {"method": "r²SCAN+rVV10", "program": "dft", "energy_above_hull_meV_per_atom": 11, "magnetic_order": "none"}, "notes_on_the_results": {"notes": ["Without the coupling, neither edge is a threefold level that lies clear of the other bands, so no split-off energy is given."]}, "run_times": {"this_property": ["r²SCAN single point, 2 runs (12 atoms): 11 s (36 k-points) and 24 s (120 k-points) on 4 vCPUs (Intel Xeon).", "r²SCAN single point with band energies (12 atoms, 36 k-points, bands at 86 k-points): 14 s on 16 vCPUs (Intel Xeon).", "r²SCAN single point with band energies, 3 runs (12 atoms, 36 k-points): from 10 s (bands at 9 k-points) to 20 s (bands at 25 k-points) on 4 vCPUs (Intel Xeon), summing to 42 s.", "r²SCAN+SOC single point with band energies (12 atoms, 36 k-points, with a search for the band edges over many further k-points): 16 s on 16 vCPUs (Intel Xeon).", "Together these used 13 vCPU-minutes."]}}